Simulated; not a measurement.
{"formula": "Sc4SbN2S", "space_group": "P-6m2", "property": "electric field gradients and quadrupole couplings", "method": {"name": "r²SCAN", "program": "dft", "known_error": "In our tests on 74 crystals, 83 quadrupole couplings of various elements lay typically 10% from the measured ones, and within 25% four times in five, though small ones can be far off."}, "notes": ["The gradients are for atoms at rest. Vzz is the tensor's principal value of largest size. A coupling is the size of eQVzz/h, for the isotope's tabulated quadrupole moment Q (Stone, IAEA, INDC(NDS)-0833, 2021). A site's number counts its element's sites in the structure's order.", "Spin–orbit coupling is left out, which can move the gradients at and beside Sb. In our tests it moved some heavy elements' by next to nothing, and Bi's in Bi₂Se₃ by over half."], "caution": "Some of these results are doubtful; see the notes after them.", "values": {"sites": {"Sc1": {"Vzz_1e21_V_per_m2": -0.12, "asymmetry": 0.0, "isotope": "45Sc", "quadrupole_coupling_size_MHz": 0.66, "highest_NQR_line_MHz": 0.141}, "Sc2": {"Vzz_1e21_V_per_m2": 1.11, "asymmetry": 0.0, "isotope": "45Sc", "quadrupole_coupling_size_MHz": 5.92, "highest_NQR_line_MHz": 1.27}, "Sb": {"Vzz_1e21_V_per_m2": -29.0, "asymmetry": 0.0, "Vzz_axis": "along c", "isotope": "121Sb", "quadrupole_coupling_size_MHz": 381, "highest_NQR_line_MHz": 114}, "N": {"Vzz_1e21_V_per_m2": 0.09, "asymmetry": 0.0, "isotope": "14N", "quadrupole_coupling_size_MHz": 0.046, "highest_NQR_line_MHz": 0.035}, "S": {"Vzz_1e21_V_per_m2": 3.2, "asymmetry": 0.0, "isotope": "33S", "quadrupole_coupling_size_MHz": 5.38, "highest_NQR_line_MHz": 2.69}}}, "structure": {"cell": {"a": 3.354, "c": 12.82}, "sites": [["Sc", "2g", 0, 0, 0.3638], ["Sc", "2h", "1/3", "2/3", 0.1804], ["Sb", "1a", 0, 0, 0], ["N", "2i", "2/3", "1/3", 0.2709], ["S", "1d", "1/3", "2/3", 0.5]], "relaxed_in": "r²SCAN", "starting_structure": "a calculated one from the Open Quantum Materials Database"}, "ground_state": {"method": "r²SCAN", "program": "dft", "energy_above_hull_meV_per_atom": 142, "magnetic_order": "none"}, "notes_on_the_results": {"notes": ["By Löwdin's projections, Sb's p orbital along the axis of Vzz holds 1.44 electrons, and the two across it 1.12 each on average. These counts move charge from anions to cations, so they compare only between sites with like neighbours, and to about 0.03 electron. In our tests such counts followed large changes of a gradient, but not always those of about 10%.", "At Sc1, Sc2, N and S, a coarser mesh of k-points may change the gradient by up to a quarter, or by 0.04 × 10²¹ V/m² where it is small."]}, "run_times": {"this_property": ["r²SCAN single point with electric field gradients (8 atoms, 4,032 k-points): 23 s on 16 vCPUs (Intel Xeon).", "r²SCAN single point with electric field gradients (8 atoms, 1,805 k-points): 33 s on 4 vCPUs (Intel Xeon).", "r²SCAN single point (8 atoms, 900 k-points): 34 s on 4 vCPUs (Intel Xeon).", "Together these used 11 vCPU-minutes."]}}